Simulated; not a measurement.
{"formula": "Ag2ZnSiS4", "space_group": "Pc", "property": "point defect", "of": {"defect": "Si on Zn's site"}, "method": {"name": "HSE06 supercell at one k-point, with the atoms held where r²SCAN left them after a search in PBEsol, and corrected for its size", "program": "VASP 6.6.1, with our DFT code for the band gap and the permittivities, and pydefect 0.10.1 for the correction", "known_error": "This sort of defect wasn't checked systematically, but donors' levels deeper than 0.1 eV were 0.3 eV from measured ones on average, and anion vacancies' 0.5 eV."}, "notes": ["Charges from +2 to 0 were calculated, in a supercell of 64 atoms whose images lie 12.1 Å apart. There, at one mean-value k-point, away from Γ, VASP relaxed ten defect structures with PBEsol, and then, with r²SCAN, the best at each charge that the defect held. A relaxation stops, often at its first step in the second functional, once it is predicted to gain under 4 meV more in the first or 8 meV in the second, and that gain is counted. One that runs out of steps may have up to 50 meV left. The size correction (after Kumagai and Oba) uses a static permittivity of 8.5 to 8.7 by axis.", "Only the nearest neighbours are listed, so longer bonds may be left out.", "The remaining notes are on the crystal's structure and ground state.", "r²SCAN puts Cu's and Ag's filled d levels too high, so such a compound's gap is typically 0.6 to 1.1 eV too narrow, and can close."], "caution": "Some of these results are doubtful; see the notes after them.", "structure": {"cell": {"a": 6.427, "b": 6.553, "c": 10.163, "beta": 128.8}, "sites": [["Ag", "2a", 0, 0.1536, 0], ["Ag", "2a", 0.234, 0.3205, 0.7475], ["Zn", "2a", 0.7418, 0.3142, 0.242], ["Si", "2a", 0.4979, 0.184, 0.4951], ["S", "2a", 0.1529, 0.1994, 0.4816], ["S", "2a", 0.4096, 0.3156, 0.2733], ["S", "2a", 0.6124, 0.1265, 0.0075], ["S", "2a", 0.8166, 0.3406, 0.7188]], "relaxed_in": "r²SCAN", "starting_structure": "a calculated one from the Materials Project"}, "values": {"host_band_gap_eV": 2.95, "stable_charges": [2, 0], "further_charges_may_be_stable": true, "transition_levels": [{"charges": "+2/0", "above_valence_band_eV": 1.47, "below_conduction_band_eV": 1.49}]}, "ground_state": {"method": "r²SCAN", "program": "our DFT code", "energy_above_hull_meV_per_atom": 0, "magnetic_order": "none"}, "notes_on_the_results": {"notes": ["VASP then ran HSE06 on three of the defect's structures and on the perfect cell, with the atoms held. Those are the states that were stable in r²SCAN or might become so, and the hybrid hasn't tested any other charge. The valence-band top is the perfect cell's highest level, moved by r²SCAN's step from its k-point to the true top, and the gap of 3.0 eV is HSE06's by our DFT code.", "As the Fermi level rises through the gap, the defect's charge goes from +2 to 0. (+2/0) lies 1.47 eV above the valence-band top and 1.49 eV below the conduction-band bottom. It takes more than one electron at once (negative U), and there the charge +1 lies 0.38 eV higher. No negative state was found to be stable in the gap.", "Counting from the valence-band top, the study from r²SCAN's energies, in the same gap, has (+2/0) at 1.44 eV.", "At a charge of +2, it has 4 S at 2.16 to 2.19 Å, where Zn had 4 S at 2.32 to 2.36 Å. At a charge of 0, it has 3 S at 2.21 to 2.31 Å and 1 Ag at 2.42 Å, where Zn had 4 S at 2.32 to 2.36 Å, and lies 1.4 Å off the site, and one S atom has moved 0.8 Å off its site.", "No run was made at a negative charge, since the search stops where PBEsol shows no level of the defect's own for more electrons, so such a state isn't ruled out.", "HSE06 often makes so wide a gap too narrow, by a few tenths of an eV or, in the widest, by over 2 eV, so levels may lie further from one edge or both than is given, and one just inside the true gap may be missed."]}, "run_times": {"this_property": ["Our DFT code, r²SCAN single point (16 atoms, 36 k-points): 14 s on 4 vCPUs (AMD EPYC).", "Our DFT code, HSE06 single point with band energies (16 atoms, 36 k-points, bands at 1 k-point): 2.1 min on 16 vCPUs (AMD EPYC).", "Our DFT code, r²SCAN single point with band energies (16 atoms, 60 k-points, bands at 4 k-points): 22 s on 4 vCPUs (AMD EPYC).", "Our DFT code, r²SCAN DFPT Γ-point phonons, permittivity and Born charges with their ground state (16 atoms, 48 k-points, further k-points of its own for the field's response): 1.8 min on 16 vCPUs (AMD EPYC).", "pydefect, finite-size charge corrections, 9 runs: 2 to 3 s each on 4 vCPUs (AMD EPYC), summing to 22 s.", "Its runs, timed or not, include those on the perfect crystal, and the semilocal search for the defect's structures."]}}